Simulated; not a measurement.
{"formula": "Y3Ag4Ga4", "space_group": "Immm", "property": "orbital make-up of the electronic states", "method": {"name": "r²SCAN, with Löwdin's projections of the states", "program": "our DFT code", "known_error": "In our tests on 61 crystals, our DFT code and VASP agreed within 0.05 eV on a centre and 1 point on a share nine times in ten, but another choice of orbitals often changes a share by 10 to 60% of itself, and typically moves a centre by 0.1 eV, or by 0.3 for an early metal's d and 0.7 for a metal's p."}, "notes": ["Our DFT code projects the states on free atoms' orbitals, made orthogonal by Löwdin's method, and our own script averages over energy, so counts and shares are approximate.", "A shell's centre is the mean energy of the middle 80% of its filled states, over all its element's atoms, and its marks are the means around their 10% and 90% points. Its count includes its share of the bonds, so a formally empty shell has one too.", "Energies are from the Fermi level, and states are counted down to −12 eV, or −17 for Y 4d, Ga 4s and Ga 4p. A shell may have gaps between its marks, so its centre is a mean and needn't be a level. Weight in a distant band can pull a mark far out, and the centre too.", "Densities of states are of both spins, and are converged to about 5%, except beside narrow peaks and in dips. Those at the Fermi level are averaged over about 0.1 eV, so beside a steep edge they take in its tail.", "The rest of the states lies in shells that aren't named, such as most elements' outer s, or in no orbital, as between the atoms. Most metals' empty p shells aren't projected on, so their neighbours' counts and shares take in part of that weight.", "The d shell of Y is wide enough to take in part of the neighbours' states, so its weight in the filled states and at the Fermi level can be too high."], "values": {"filled_shells": {"Y 4d": {"electrons_per_atom": 2.1, "centre_eV": -2.26, "lower_mark_eV": -6.5, "upper_mark_eV": -0.3}, "Ag 4d": {"electrons_per_atom": 9.7, "centre_eV": -5.28, "lower_mark_eV": -6.1, "upper_mark_eV": -4.2}, "Ga 4s": {"electrons_per_atom": 1.2, "centre_eV": -6.61, "lower_mark_eV": -8.4, "upper_mark_eV": -2.5}, "Ga 4p": {"electrons_per_atom": 2.5, "centre_eV": -2.43, "lower_mark_eV": -6.0, "upper_mark_eV": -0.5}}, "states_at_the_fermi_level_per_eV_per_atom": 0.44, "mean_states_per_eV_per_atom_in_ranges_from_the_fermi_level": {"−1.5 to 0 eV": 0.52, "−0.3 to 0 eV": 0.43, "0 to 0.3 eV": 0.44, "0 to 1.5 eV": 0.41}, "shares_at_the_fermi_level_percent": {"Y 4d": 50, "Ga 4p": 33, "Ag 4d": 6, "Ga 4s": 2, "the rest": 9}, "states_at_the_fermi_level_per_eV_per_atom_of_its_element": {"Y 4d": 0.8, "Ag 4d": 0.07, "Ga 4s": 0.027, "Ga 4p": 0.4}}, "structure": {"cell": {"a": 3.573, "b": 4.519, "c": 27.629}, "sites": [["Y", "2a", 0, 0, 0], ["Y", "4j", 0.5, 0, 0.3573], ["Ag", "4i", 0, 0, 0.2603], ["Ag", "4j", 0.5, 0, 0.0929], ["Ga", "4i", 0, 0, 0.4534], ["Ga", "4j", 0.5, 0, 0.1866]], "relaxed_in": "r²SCAN", "starting_structure": "a calculated one from the Alexandria database"}, "ground_state": {"method": "r²SCAN", "program": "our DFT code", "energy_above_hull_meV_per_atom": 44, "magnetic_order": "none"}, "notes_on_the_results": {"notes": ["Within 1.5 eV of the Fermi level the density of states, per eV and atom and averaged over about 0.1 eV, is highest (0.60) at −1.20 eV. Within 1.5 eV of the Fermi level it is lowest (0.36) at +0.85 eV."]}, "run_times": {"this_property": ["Our DFT code, r²SCAN single point with density of states (11 atoms, 10×10×10 k-mesh, 19×19×19 k-mesh for the density of states): 1.8 min on 16 vCPUs (AMD EPYC)."]}}